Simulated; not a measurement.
{"step": "NH3* + Br* → NH2* + HBr*", "face": "ScSi(010)", "about": "Part of a network of reactions for the thermal atomic layer deposition of ScSi on itself. The slab was cut from the crystal at rev-vdW-DF2's lattice (a = 3.975, b = 9.870, c = 3.658 Å), and is 7.6 Å thick, with its lowest 50% of atoms held and Sc and Si outermost. In rev-vdW-DF2 it had the lowest surface energy of 26 endings of 9 low-index faces that aren't polar, each in its smallest cell, at chemical potentials midway between those of the film's equilibria with its two neighbouring solids. In rev-vdW-DF2's tests of this slab with Cl, CO and an adatom, a finer k-mesh than the energies' moved an energy of adsorption by up to 0.01 eV (0.6%), a wider cell (where the site was the same) by 0.007 eV (0.3%), and more held layers by 0.02 eV (1.1%), where the percentages are of those energies' mean size. Its low work function can bring the program's warning of density in the vacuum, but 7.5 Å more vacuum moved the energies of HN(CH₃)₂, CH₃ and Br by at most 0.001 eV (0.1% of their binding).", "method": "Plane-wave PAW DFT in our DFT code. rev-vdW-DF2 made the structures and vibrations, from starts that learned potentials proposed, and r²SCAN+rVV10, optB88-vdW and RPBE are single points on those structures. optB88-vdW is close kin to rev-vdW-DF2, so their agreement shows little, and RPBE has no dispersion, so it binds large fragments too weakly. A star marks what is adsorbed. Each fragment is alone in its cell on a clean face, where a film that grows is crowded and rough. Energies are electronic, with no zero-point energy unless they say so. The slab is Sc32Si32, with its lowest 32 atoms held, in a cell of 1.16 nm² by 25 Å, with a dipole correction. Its k-mesh is 2×2 shifted for structures and 3×3 for energies, which are extrapolated from a Gaussian smearing of 0.2 eV. Each energy had a search for lower electronic states. rev-vdW-DF2's also tested for a magnet, and the other methods have spin only where it found one. Wavenumbers are with the slab held still, so by the reduced mass the stretch of a bond to one of its atoms is too low, by up to about half where that atom is much the lighter. Reactants and products are each at their lowest found, and apart, from runs that aren't among those timed here. Atoms count as bonded within 1.22 times the sum of their covalent radii plus 0.1 Å, and hollows of different stacking aren't told apart.", "search": "The learned potential PET-MAD began 36 scans and 80 guesses with the bonds half made, and refined the lowest, which it also tried at 24 other places. Another learned potential climbed from 32 copies of the lowest tops. DFT tried 3 of the lowest paths, and a lower one may exist. Moves between sites and conformers are taken to be faster than the step. One calculator jumped between all these structures, which is the likely cause of any warning on its trajectory's energy.", "known_errors": ["Against 15 barriers of small molecules on Ru, Rh, Ir and NiAl, derived from measurements (three are those of functionals that match molecular beams, one of them RPBE), the mean absolute error was 0.41 eV (46% of the mean size) in rev-vdW-DF2, 0.50 (55%) in r²SCAN+rVV10, 0.35 (39%) in optB88-vdW and 0.16 (18%) in RPBE. On average rev-vdW-DF2 put the 7 from the gas 0.56 eV (77%) too low, the 5 splittings on the surface 0.29 eV (31%) too low and the 3 recombinations 0.28 eV (22%) too high. In rev-vdW-DF2, 29 differences between them of over 0.2 eV (0.87 on average) were 58% off, and 86% had the right sign. So rev-vdW-DF2 missed our pass mark (0.2 eV and 25%, with differences under 50% off and 85% right in sign). RPBE met it. Trends between faces are barely tested. No measured case had a halogen, a precursor or a large ligand, or was on Mo or a silicide.", "A random 162 steps were searched again on PET-MAD alone, about three times as hard and from another seed. In rev-vdW-DF2 its top was over 0.1 eV lower (about 14% of a typical barrier) in 24, and that much higher in 11. Only 10 of the lower ones were converged saddles that lead to the products, and those were at most 0.5 eV lower.", "As a test of the program alone, VASP made r²SCAN+rVV10 single points on the same structures for 1099 steps of smaller fragments without spin. Its barriers differed from our DFT code's by a mean 0.004 eV (0.6% of their mean size), and by at most 0.03."], "outcome": "The top is a saddle that was converged on DFT's forces, with a negative curvature along its mode. DFT relaxations from its two sides gave the structures before and after it. Those could stop at 0.05 eV/Å, so either may be a shelf and no true minimum.", "reaction_energy_eV": {"rev-vdW-DF2": 1.84, "r²SCAN+rVV10": 2.02, "optB88-vdW": 1.85, "RPBE": 1.97, "range": "0.18 eV, 9% of their mean size (0.18 eV without RPBE)", "signs": "agree"}, "in_rev-vdW-DF2": {"apart": {"NH3*": "N to 1 Sc", "Br*": "Br to 2 Sc", "HBr*": "Br to 2 Sc", "NH2*": "N to 2 Sc"}, "along_the_path": {"before": {"eV_against_the_top_on_the_structures_mesh": -2.63, "parting_N1–H2_Å": 1.04, "forming_H2–Br5_Å": 2.48, "bonded": "N to 1 Sc; Br to 1 Sc"}, "top": {"eV_against_the_top_on_the_structures_mesh": 0.0, "parting_N1–H2_Å": 2.24, "forming_H2–Br5_Å": 1.47, "bonded": "N to 2 Sc; Br to 1 Sc"}, "after": {"eV_against_the_top_on_the_structures_mesh": -0.12, "parting_N1–H2_Å": 3.47, "forming_H2–Br5_Å": 1.49, "bonded": "N to 2 Sc; Br to 1 Sc"}}, "at_the_top": {"bonds_to_the_slab_Å": {"N1–Sc(s)": [2.27, 2.49], "Br5–Sc(s)": [2.93]}, "own_bonds_Å": {"N1–H3": 1.03, "N1–H4": 1.03, "H2–Br5": 1.47}, "bader_charge_e": -0.8, "bader_charges_e": {"N1": -1.29, "H2": 0.15, "H3": 0.29, "H4": 0.29, "Br5": -0.24}, "work_function_eV": {"clean": 2.93, "with_it": 2.86}, "d_band_centre_of_the_bonded_atoms_when_clean_eV": 1.38, "largest_move_of_a_slab_atom_Å": 0.33, "wavenumbers_cm-1": "461i 6 59 64 150 195 282 350 472 638 733 1431 2154 3251 3353", "structure_Å": "N1 0.00 0.00 1.75; H2 1.21 -1.09 3.29; H3 0.48 0.69 2.35; H4 -0.64 -0.54 2.34; Br5 2.29 -2.03 2.98; Sc(s) 1.47 -1.34 0.26; Sc(s) -1.18 1.09 0.15"}}, "notes_on_the_results": {"doubts": ["The minimum just before the top, with the reactants side by side, lies 0.12 eV below them apart, so the barrier from there is that much higher."]}, "run_times": ["a search for a fragment's poses with the learned potential PET-MAD (68 atoms): 104 s on 16 vCPUs (Intel Xeon).", "a search for a step's saddles with the learned potential PET-MAD (69 atoms): 2,869 s on 16 vCPUs (Intel Xeon).", "rev-vdW-DF2 search for a saddle and its ends in our DFT code, with the learned potential PET-MAD choosing the steps, 2 runs (69 atoms): 249 to 2,125 s each on 16 vCPUs (AMD EPYC).", "rev-vdW-DF2 relaxation of a slab in our DFT code (64 atoms): 66 s on 16 vCPUs (Intel Xeon).", "rev-vdW-DF2 single point on a slab in our DFT code, with a search for lower electronic states, 3 runs (64 to 69 atoms): 26 to 364 s each on 16 vCPUs (AMD EPYC, Intel Xeon).", "r²SCAN+rVV10 single point on a slab in our DFT code, with a search for lower electronic states, 2 runs (64 to 69 atoms): 99 to 139 s each on 16 vCPUs (AMD EPYC, Intel Xeon).", "optB88-vdW single point on a slab in our DFT code, with a search for lower electronic states, 2 runs (64 to 69 atoms): 34 to 50 s each on 16 vCPUs (AMD EPYC).", "RPBE single point on a slab in our DFT code, with a search for lower electronic states, 2 runs (64 to 69 atoms): 38 to 48 s each on 16 vCPUs (Intel Xeon).", "searches for saddles and their ends with a learned potential, and not DFT (69 atoms): 45 s on one shared H100.", "rev-vdW-DF2 force constants of an adsorbate by finite differences in our DFT code (69 atoms): 355 s on 16 vCPUs (AMD EPYC)."]}